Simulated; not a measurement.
{"title": "Electromigration barriers: the Al adatom on CuAl(110)", "crystal": {"formula": "CuAl", "structure": "space group C2/m", "space group": "C2/m (12)", "r²SCAN conventional cell's edges in Å, and its angles": [11.975, 4.066, 6.854, 90.0, 124.883, 90.0]}, "face": "An ideal cut, bare and relaxed, with no search for a reconstruction or segregation. It has Al outermost. Of this plane's 8 ideal cuts it's the lowest in r²SCAN, at the exact composition. Those cuts are all between whole layers. A face with only part of its top layer wasn't among them, and can be lower.", "method": "Plane-wave PAW DFT, in a periodic slab of 72 atoms, 8.6 Å thick, with its lowest layers held, about 15 Å of vacuum and a dipole correction, at the perfect crystal's lattice at 0 K, with no spin–orbit coupling or zero-point energy. The learned potential PET-MAD proposed the starting structures, and gives none of the values. Structures and vibrations are r²SCAN's, without spin, with 0.25 eV of Gaussian smearing and k-points about 0.21 Å⁻¹ apart. Energies are single points on an interpolated mesh that is twice as fine, extrapolated from 0.15 eV of smearing to none, each with a search for lower electronic and magnetic states at 0.30 Å⁻¹. PBEsol and RPBE take those structures, scaled to their own volumes of the crystal. The smooth cutoff's middle is 450 eV in r²SCAN and 360 eV in the others. The vibrations of the saddle of hop 1, the saddle of hop 2, the saddle of hop 5 and the saddle of hop 7 were run separately, in 22 minutes on an H100, and aren't among its listed runs.", "lab_check": "This method missed its lab check. The main method differed from 11 measured barriers of a metal's own adatom, on faces of Al, Cu, Ir, Rh and W, by 22% on average (9 too high), and gave no value for 1 more. Our limit for passing is 20%. Vacancies, formation energies and compounds' faces are unchecked.", "our_tests": "In r²SCAN, on pure metals, larger slabs moved 47 defects' easiest barriers on average by 5% of their mean size (0.29 eV at most, and 8 by over 10%), their formation energies by 10% (0.22 eV, and 22), and 39 activation energies by 4% (0.28 eV, and 7). Denser k-points moved barriers and activation energies by under 1% on average, and δD's prefactor by up to twofold. Compounds' faces weren't tested so. A search can miss a lower form or route. ", "about": "As this defect travels it carries 1 Al atom with it. A migration barrier is the highest saddle of the lowest route found on which the defect advances without end, over the lowest form that has the same atoms, which needn't lie on that route. How much it carries depends on its number too, so the activation energy adds its formation energy, with atoms taken from or given to the bulk. That is an effective energy at 300 °C, with the chemical potentials that the bulk's single defects set at the exact composition. δD is its number per area in equilibrium, with its vibrations' entropy, times its diffusion coefficient and an atom's volume, on a terrace with no steps or thermal expansion. Neither δD nor the activation energy is given where it forms for under 0.15 eV in this slab, since a face with so cheap a defect wouldn't stay as it was cut. Rates are from classical harmonic transition-state theory, with the forms in equilibrium with each other, and are poor for barriers under about 0.15 eV. All methods use r²SCAN's vibrations of all the free atoms, in which any mode under 0.9 THz counts as that, but for a saddle's unstable one. Diffusion is that of a walk on the listed hops. A hop with no prefactor of its own takes that of r²SCAN's limiting one, and a form with no vibrations of its own takes the entropy of r²SCAN's lowest. The walk's count of parallel paths can be threefold off. The temperatures stand for a working chip, an accelerated test and the hottest step in making its wiring, at zero pressure. The current's force isn't calculated here. Lengths are in Å, volumes in Å³, charges in e and moments in μB. Bader charges are rough, and are left out where the program found their basins unstable.", "search": {"about": "The potential tried the extra atom's hops, alone and in exchange with a neighbour. The defect could have at most two further misplaced atoms or empty sites, within about 5 Å, and no deeper than 1.6 Å. That width left out its displaced neighbours. A second search, from another seed, went on from the first. It sought no saddle over 7 eV. r²SCAN screened the likely hops by single points, and refined the lowest routes by climbing-image elastic bands.", "on the potential": {"forms": 15, "elastic bands": 186}, "in r²SCAN": {"single points": 27, "relaxations": 8, "elastic bands": 7}}, "effective formation energy of its lowest form, eV": {"r²SCAN": -0.09, "RPBE": -0.06}, "supercell": [[10.0351, 5.7622, 0.0], [-8.9345, 5.7622, 0.0], [0.0, 0.0, 24.0]], "top layers of the clean face, in r²SCAN": {"Al": {}, "Cu": {}}, "forms, with energies over each method's lowest": [{"form": 1, "energy, eV": {"r²SCAN": 0.0, "PBEsol": 0.0, "RPBE": 0.0}, "in r²SCAN": {"parts": [{"part": "Al adatom", "height over the top": 0.53, "straight beneath": "no atom", "neighbours": {"Cu": "1 at 2.55, 1 at 2.62", "Al": "1 at 2.64, 1 at 2.68, 1 at 2.77, 1 at 2.84"}}], "structure": {"elements, in order": "Al15Cu18Al25Cu15", "positions": [[-2.0235, 4.4222, 6.9492], [-5.118, 7.3804, 7.4096], [0.7221, 4.5763, 7.8699], [1.2535, 1.6865, 8.7025], [-3.862, 8.154, 9.8732], [4.2997, 4.4222, 6.9492], [1.2052, 7.3804, 7.4096], [7.0453, 4.5763, 7.8699], [-1.3578, 7.4487, 8.7025], [2.4612, 8.154, 9.8732], [1.6884, 10.1844, 6.9492], [-2.5067, 1.6182, 7.4096], [-5.6011, 4.5763, 7.8699], [4.9654, 7.4487, 8.7025], [-1.2507, 2.3918, 9.8732], [2.0353, 2.9115, 6.5], [-3.3369, 6.0871, 8.3192], [2.9393, 3.5149, 8.8793], [-1.3043, 4.9203, 9.2879], [-5.5479, 6.3256, 9.6964], [0.7283, 3.7534, 10.2566], [-0.576, 8.6737, 6.5], [2.9863, 6.0871, 8.3192], [0.328, 9.2771, 8.8793], [5.0189, 4.9203, 9.2879], [0.7753, 6.3256, 9.6964], [-1.883, 9.5156, 10.2566], [-4.2879, 2.9115, 6.5], [9.3095, 6.0871, 8.3192], [-3.3839, 3.5149, 8.8793], [-7.6275, 4.9203, 9.2879], [7.0985, 6.3256, 9.6964], [-5.5949, 3.7534, 10.2566], [3.0104, 5.2451, 10.7217], [2.5332, 2.4469, 11.1612], [-0.5453, 5.4308, 11.7137], [0.001, 2.5049, 12.3286], [3.8411, 3.1693, 13.5696], [-4.9374, 6.11, 14.5166], [1.6633, 3.5305, 15.2344], [-0.2703, 1.9096, 14.9616], [0.4012, 11.0235, 10.7331], [-0.0904, 8.2147, 11.1858], [5.7534, 5.4276, 11.6915], [-2.6193, 8.3181, 12.3915], [1.221, 8.9285, 13.6583], [1.3996, 6.0902, 14.4514], [-1.0363, 9.2781, 15.1137], [-2.8937, 7.5758, 14.9965], [-3.2855, 5.2631, 10.7219], [6.2449, 8.2112, 11.178], [-6.8999, 5.4597, 11.6995], [3.7176, 8.3049, 12.3956], [-2.4773, 3.1844, 13.6045], [7.7676, 6.093, 14.5406], [-4.7037, 3.5436, 15.0289], [3.4201, 7.6519, 15.0432], [3.7802, 5.0592, 15.596], [-4.6177, 6.8969, 12.0721], [1.7106, 4.3106, 12.6479], [1.1048, 11.519, 13.1739], [1.9754, 1.4902, 13.5827], [-0.4452, 4.4503, 14.0378], [1.6941, 6.9123, 12.0492], [-0.9412, 10.1166, 12.6415], [-2.6016, 5.743, 13.1571], [-0.6405, 7.213, 13.5813], [5.7953, 4.5363, 14.1257], [8.0032, 6.8803, 12.0837], [-4.6413, 4.3815, 12.5831], [3.7172, 5.7957, 13.0831], [5.7194, 7.2075, 13.5811], [-6.8125, 4.5096, 14.0204]]}}}, {"form": 2, "energy, eV": {"r²SCAN": 0.44, "PBEsol": 0.34, "RPBE": 0.43}, "in r²SCAN": {"parts": [{"part": "Al adatom", "height over the top": 0.25, "straight beneath": "no atom", "neighbours": {"Cu": "3 at 2.49", "Al": "1 at 2.63, 1 at 2.87, 1 at 3.08"}}], "other atoms far off any site, with that distance": [["Al", 1.03]]}}, {"form": 3, "energy, eV": {"r²SCAN": 0.47, "PBEsol": 0.52, "RPBE": 0.35}, "in r²SCAN": {"parts": [{"part": "Al adatom", "height over the top": 1.0, "straight beneath": "no atom", "neighbours": {"Al": "1 at 2.53, 1 at 2.61, 1 at 2.73, 1 at 2.79", "Cu": "1 at 2.92"}}]}}, {"form": 4, "energy, eV": {"r²SCAN": 0.48, "PBEsol": 0.34, "RPBE": 0.46}, "in r²SCAN": {"parts": [{"part": "Al adatom", "height over the top": 0.57, "straight beneath": "no atom", "neighbours": {"Cu": "1 at 2.59", "Al": "1 at 2.67, 1 at 2.78, 1 at 2.83, 1 at 2.85, 1 at 2.90"}}], "dumbbell": "Al and Al share Al's site, 2.83 Å apart.", "other atoms far off any site, with that distance": [["Al", 1.34]]}}, {"form": 5, "energy, eV": {"r²SCAN": 0.49, "PBEsol": 0.38, "RPBE": 0.59}, "in r²SCAN": {"parts": [{"part": "Al adatom", "height over the top": 0.22, "straight beneath": "no atom", "neighbours": {"Cu": "1 at 2.46, 2 at 2.49", "Al": "1 at 2.61, 1 at 2.85, 1 at 3.00"}}], "other atoms far off any site, with that distance": [["Al", 1.22], ["Al", 1.08]]}}], "hops, with energies likewise": [{"hop": 1, "from form": 1, "to form": 2, "moves": ["Al goes 1.46 Å"], "saddle, eV": {"r²SCAN": 0.47, "PBEsol": 0.35, "RPBE": 0.44}, "r²SCAN Vineyard prefactor from form 1, THz": 6.6}, {"hop": 2, "from form": 1, "to form": 4, "moves": ["Al goes 1.64 Å, from Al's site to off the sites", "Al goes 1.56 Å"], "saddle, eV": {"r²SCAN": 0.49, "PBEsol": 0.35, "RPBE": 0.47}, "r²SCAN Vineyard prefactor from form 1, THz": 12.0}, {"hop": 3, "from form": 4, "to form": 5, "moves": ["Al goes 1.19 Å, from Al's site to off the sites", "Al goes 0.84 Å"], "saddle, eV": {"r²SCAN": 0.5, "PBEsol": 0.39, "RPBE": 0.58}, "note": "To within 0.15 Å, its saddle is also that of hop 4, and they share its rate in the diffusion."}, {"hop": 4, "from form": 5, "to form": 1, "moves": ["Al goes 1.47 Å", "Al goes 1.14 Å, from off the sites to Al's site", "Al goes 1.04 Å, from off the sites to Al's site"], "saddle, eV": {"r²SCAN": 0.5, "PBEsol": 0.39, "RPBE": 0.58}, "note": "To within 0.15 Å, its saddle is also that of hop 3, and they share its rate in the diffusion."}, {"hop": 5, "from form": 2, "to form": 3, "moves": ["Al goes 2.0 Å", "Al goes 1.86 Å, from off the sites to Al's site"], "saddle, eV": {"r²SCAN": 0.57, "PBEsol": 0.54, "RPBE": 0.47}, "r²SCAN Vineyard prefactor from form 1, THz": 8.3}, {"hop": 6, "from form": 4, "to form": 1, "moves": ["Al goes 2.46 Å", "Al goes 1.27 Å, from off the sites to Al's site"], "saddle, eV": {"r²SCAN": 0.58, "PBEsol": 0.52, "RPBE": 0.47}, "r²SCAN Vineyard prefactor from form 1, THz": 8.0, "note": "To within 0.15 Å, its saddle is also that of hop 7, and they share its rate in the diffusion."}, {"hop": 7, "from form": 3, "to form": 1, "moves": ["Al goes 2.93 Å"], "saddle, eV": {"r²SCAN": 0.58, "PBEsol": 0.52, "RPBE": 0.47}, "r²SCAN Vineyard prefactor from form 1, THz": 8.0, "note": "To within 0.15 Å, its saddle is also that of hop 6, and they share its rate in the diffusion."}], "directions": {"along [1-10]": {"note": "In r²SCAN the lowest routes run no nearer than 66° to this direction, and count by their component. To go straight that way takes a higher hop.", "the hops in one period of r²SCAN's route, each in some orientation and sense": [6, 2], "limiting hop": {"r²SCAN": 6, "PBEsol": 6, "RPBE": 7}, "migration barrier, eV": {"r²SCAN": 0.58, "PBEsol": 0.52, "RPBE": 0.47, "spread": "0.11 eV, or 21% of their mean size"}, "rates": {"r²SCAN unstable mode, i THz": 1.4, "r²SCAN Vineyard prefactor from form 1, in the fixed cell, THz": 8.0, "prefactor in a method with another limiting hop or lowest form, from r²SCAN's vibrations of those, as used, THz": {"RPBE": 8.0}, "log10 of the passages over one such saddle each way, per second, over the number of defects in the lowest form": {"100 °C": {"r²SCAN": 5.1, "PBEsol": 5.9, "RPBE": 6.5, "spread": 1.4}, "300 °C": {"r²SCAN": 7.8, "PBEsol": 8.4, "RPBE": 8.8, "spread": 1.0}, "400 °C": {"r²SCAN": 8.6, "PBEsol": 9.0, "RPBE": 9.4, "spread": 0.8}}}, "log10 of the defect's own diffusion coefficient at 300 °C, in cm²/s": {"r²SCAN": -7.4, "PBEsol": -6.8, "RPBE": -6.6}, "limiting saddle, in r²SCAN": {"moving atoms": [{"element": "Al", "off the straight line": 0.35, "neighbours": {"Cu": "1 at 2.56", "Al": "1 at 2.66, 1 at 2.68, 1 at 2.74"}}, {"element": "Al", "off the straight line": 0.05, "neighbours": {"Al": "1 at 2.55, 1 at 2.57, 1 at 2.74, 1 at 2.78, 1 at 3.18", "Cu": "1 at 2.59, 1 at 2.65, 1 at 2.94"}}], "structure": {"elements, in order": "Al15Cu18Al25Cu15", "positions": [[-2.0235, 4.4222, 6.9492], [-5.118, 7.3804, 7.4096], [0.7221, 4.5763, 7.8699], [1.2535, 1.6865, 8.7025], [-3.862, 8.154, 9.8732], [4.2997, 4.4222, 6.9492], [1.2052, 7.3804, 7.4096], [7.0453, 4.5763, 7.8699], [-1.3578, 7.4487, 8.7025], [2.4612, 8.154, 9.8732], [1.6884, 10.1844, 6.9492], [-2.5067, 1.6182, 7.4096], [-5.6011, 4.5763, 7.8699], [4.9654, 7.4487, 8.7025], [-1.2507, 2.3918, 9.8732], [2.0353, 2.9115, 6.5], [-3.3369, 6.0871, 8.3192], [2.9393, 3.5149, 8.8793], [-1.3043, 4.9203, 9.2879], [-5.5479, 6.3256, 9.6964], [0.7283, 3.7534, 10.2566], [-0.576, 8.6737, 6.5], [2.9863, 6.0871, 8.3192], [0.328, 9.2771, 8.8793], [5.0189, 4.9203, 9.2879], [0.7753, 6.3256, 9.6964], [-1.883, 9.5156, 10.2566], [-4.2879, 2.9115, 6.5], [9.3095, 6.0871, 8.3192], [-3.3839, 3.5149, 8.8793], [-7.6275, 4.9203, 9.2879], [7.0985, 6.3256, 9.6964], [-5.5949, 3.7534, 10.2566], [3.0117, 5.2599, 10.7308], [2.5248, 2.4468, 11.191], [-0.5772, 5.4269, 11.6996], [0.023, 2.5213, 12.3918], [3.8353, 3.1938, 13.5977], [-4.8994, 6.0958, 14.5073], [1.6, 3.5451, 15.0906], [-2.015, 3.6498, 15.9502], [0.4342, 11.0224, 10.7302], [-0.0756, 8.2093, 11.1763], [5.7473, 5.4483, 11.6889], [-2.599, 8.3071, 12.3749], [1.2438, 8.953, 13.6396], [1.4402, 6.1057, 14.5456], [-1.0185, 9.3191, 15.054], [-2.9071, 7.6398, 14.9831], [-3.2984, 5.2352, 10.7375], [6.2151, 8.1815, 11.1352], [-6.8773, 5.4406, 11.7297], [3.7023, 8.2793, 12.3257], [-2.4682, 3.2366, 13.3362], [7.7049, 6.1455, 14.4974], [-4.56, 3.5185, 15.1881], [3.4689, 7.6751, 14.9484], [-0.2377, 1.7721, 15.0574], [-4.6149, 6.9018, 12.069], [1.6689, 4.3604, 12.6239], [1.1016, 11.5128, 13.1943], [1.9804, 1.4385, 13.6416], [-0.5081, 4.527, 14.075], [1.6791, 6.887, 12.0941], [-0.9142, 10.1268, 12.5965], [-2.6054, 5.7916, 13.166], [-0.6031, 7.2199, 13.5881], [5.8381, 4.5156, 14.0123], [8.0303, 6.8901, 12.0487], [-4.6348, 4.3325, 12.6326], [3.7128, 5.7622, 13.1619], [5.6907, 7.2465, 13.5502], [-6.7397, 4.4497, 14.0757]]}}}, "across [1-10]": {"note": "In r²SCAN the lowest routes run no nearer than 24° to this direction, and count by their component. To go straight that way takes a higher hop.", "the hops in one period of r²SCAN's route, each in some orientation and sense": [6, 2], "limiting hop": {"r²SCAN": 6, "PBEsol": 6, "RPBE": 7}, "energies and rates": "the same as along [1-10]", "log10 of the defect's own diffusion coefficient at 300 °C, in cm²/s": {"r²SCAN": -6.7, "PBEsol": -6.2, "RPBE": -5.9}}}, "for reference, copper's adatom on (111), calculated alike": {"migration barrier, eV": {"r²SCAN": 0.05, "PBEsol": 0.05, "RPBE": 0.05}, "activation energy, with its formation, eV": {"r²SCAN": 0.94, "PBEsol": 0.99, "RPBE": 0.75}}, "doubts": ["In r²SCAN the Cu vacancy on (110) forms for under 0.15 eV, so in equilibrium this face wouldn't stay as it was cut.", "Some of these results are doubtful; see the notes after them."], "notes_on_the_results": {"doubts": ["In r²SCAN the Al adatom on (110) forms for under 0.15 eV, so in equilibrium this face wouldn't stay as it was cut."]}, "run_times": ["r²SCAN relaxation of the crystal, and its stresses in each functional, in the DFT code (10 atoms): 344 s on 16 vCPUs (AMD EPYC).", "r²SCAN relaxation of the clean face in the DFT code (24 atoms): 620 s on 16 vCPUs (Intel Xeon).", "r²SCAN relaxation, 10 runs (72 to 73 atoms): 9 to 21 s each on one H100.", "r²SCAN single point, with a search for lower electronic states, in the DFT code, 13 runs (72 to 73 atoms): 19 to 25 s each on one H100.", "PBEsol single point, with a search for lower electronic states, in the DFT code, 13 runs (72 to 73 atoms): 12 to 26 s each on one H100.", "RPBE single point, with a search for lower electronic states, in the DFT code, 13 runs (72 to 73 atoms): 13 to 27 s each on one H100.", "r²SCAN vibrations in the DFT code (72 atoms): 115 s on one H100.", "search for forms and paths on a learned potential, 2 runs (73 atoms): 850 to 1,442 s each on 16 vCPUs (AMD EPYC).", "r²SCAN single points on proposed structures in the DFT code, 5 runs (73 atoms): 118 to 497 s each on 16 vCPUs (AMD EPYC, Intel Xeon).", "r²SCAN climbing-image elastic band in the DFT code, 7 runs (73 atoms): 21 to 36 s each on one H100.", "r²SCAN vibrations, for some of the atoms, in the DFT code, 6 runs (73 atoms): 93 to 124 s each on one H100.", "r²SCAN single points on proposed structures in the DFT code (73 atoms): 18 s on one H100."]}